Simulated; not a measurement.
{"formula": "TlZnAsSe3", "space_group": "P2_1/m", "property": "Bader charges", "method": {"name": "r²SCAN+rVV10, with Bader's analysis of the density", "program": "our DFT code", "known_error": "In our tests on over 100 crystals, our DFT code's and VASP's mean charges of an element differed by 0.01 e in the median, and by about 0.3 e at most, in perchlorates, where our DFT code's match a calculation with all the electrons."}, "notes": ["Sites are numbered by element in the order of the structure's list, and are given only where an element's atoms differ by 0.05 e or more.", "A Bader charge is not an oxidation state: in a salt it's usually smaller, and in an alloy it also counts how the atoms share the space.", "Our own script averages the atoms' charges, and gives any maximum of the density on a bond between two like atoms of a non-metal or metalloid to those atoms.", "The values leave out spin–orbit coupling.", "The remaining notes are on the crystal's structure and ground state.", "Without spin–orbit coupling, a narrow gap in r²SCAN+rVV10 of a compound of Sb, Te, Hg or Tl can be too wide as well as too narrow."], "structure": {"cell": {"a": 8.572, "b": 3.967, "c": 9.494, "beta": 106.92}, "sites": [["Tl", "2e", 0.2058, 0.25, 0.2444], ["Zn", "2e", 0.0871, 0.25, 0.6109], ["As", "2e", 0.6697, 0.25, 0.1147], ["Se", "2e", 0.1182, 0.25, 0.8773], ["Se", "2e", 0.5459, 0.25, 0.8498], ["Se", "2e", 0.7875, 0.25, 0.4665]], "relaxed_in": "r²SCAN+rVV10", "starting_structure": "a calculated one from the Alexandria database"}, "values": {"mean_charges_e": {"Tl": 0.59, "Zn": 0.77, "As": 0.65, "Se": -0.67}, "charges_of_unlike_sites_e": {"Se1": -0.64, "Se2": -0.52, "Se3": -0.85}, "mean_basin_volumes_Å3": {"Tl": 30.0, "Zn": 13.4, "As": 17.9, "Se": 30.3}}, "ground_state": {"method": "r²SCAN+rVV10", "program": "our DFT code", "energy_above_hull_meV_per_atom": 51, "magnetic_order": "none"}, "run_times": {"this_property": ["Our DFT code, r²SCAN+rVV10 single point with Bader charges (12 atoms, 120 k-points): 16 s on 16 vCPUs (Intel Xeon)."]}}